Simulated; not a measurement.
{"formula": "NiZnSn", "space_group": "F-43m", "property": "pair of antisites", "of": {"defect": "Sn and Zn on each other's sites", "charge": 0}, "method": {"name": "r²SCAN supercell, relaxed in a fixed cell", "program": "dft", "known_error": "It wasn't checked against measurement; in our tests larger cells changed it by up to 0.52 eV, and may change it by more where the two atoms aren't neighbours or leave their sites."}, "notes": ["Two nearby atoms of unlike elements, from among Ni, Sn and Zn, were exchanged in a supercell of 48 atoms that repeats every 10.2 Å, and all atoms were relaxed in the fixed cell.", "The values leave out spin–orbit coupling."], "values": {"energy_to_exchange_two_nearby_atoms_eV": 0.62}, "structure": {"cell": {"a": 5.88}, "sites": [["Ni", "4a", 0, 0, 0], ["Zn", "4c", 0.25, 0.25, 0.25], ["Sn", "4d", 0.75, 0.75, 0.75]], "relaxed_in": "r²SCAN", "starting_structure": "a calculated one from the Open Quantum Materials Database"}, "ground_state": {"method": "r²SCAN", "program": "dft", "energy_above_hull_meV_per_atom": 36, "magnetic_order": "none"}, "notes_on_the_results": {"notes": ["The cheapest pair that stays exchanged is Sn–Zn (2.94 Å), whose exchange takes 0.62 eV.", "The mean distance to the atoms that were nearest to each site goes from 2.55 to 2.51 Å with Zn on Sn's site (4 Ni) and from 2.55 to 2.55 Å with Sn on Zn's site (4 Ni).", "The final run's finer k-points raised the swap's energy by 0.08 eV, which is included. A learned potential (PET-OMat) gave DFT its first guesses, and found no other low minimum by pushing the atoms around this pair, leaving aside any in which it goes back. Also relaxed: Ni–Zn (2.55 Å), 0.49 eV higher; Ni–Sn (4.88 Å), 2.25 eV higher. Part of that comparison is only on the relaxation's coarser k-points. Ni–Sn (2.55 Å) doesn't count, since on relaxing one of the two atoms goes back to its own site."]}, "run_times": {"this_property": ["The learned potential PET-OMat, relaxations of a supercell with an antisite pair, 2 runs (48 atoms): 26 s (3 defect positions) and 28 s (1 defect position) on 16 vCPUs (AMD EPYC).", "r²SCAN relaxation in a fixed cell, 6 runs (48 atoms, 3×3×3 k-mesh): from 31 s (4 steps) to 2.1 min (16 steps) on 16 vCPUs, summing to 6.1 min.", "r²SCAN single point, 10 runs (48 atoms): from 38 s (3×3×3 k-mesh, spin-polarised) to 3.3 min (6×6×6 k-mesh) on 16 vCPUs, summing to 16 min.", "r²SCAN single point, 2 runs (3 atoms): 4 s (432 k-points) and 8 s (3,456 k-points) on 4 vCPUs (Intel Xeon).", "Together these used 6.2 vCPU-hours.", "Its runs, timed or not, include those on the perfect crystal."]}}